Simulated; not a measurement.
{"formula": "BaPd2Si2", "space_group": "Cmcm", "property": "electric field gradients and quadrupole couplings", "method": {"name": "r²SCAN", "program": "our DFT code", "known_error": "In our tests on 74 crystals, 83 quadrupole couplings of various elements lay typically 10% from the measured ones, and within 25% four times in five, though small ones can be far off."}, "notes": ["The gradients are for atoms at rest. Vzz is the tensor's principal value of largest size. A coupling is the size of eQVzz/h, for the isotope's tabulated quadrupole moment Q (Stone, IAEA, INDC(NDS)-0833, 2021).", "The gradient at Pd is what is left of large parts that cancel. In our repeats of gradients over 0.3 × 10²¹ V/m² that passed our other checks, our DFT code's and VASP's sizes differed by over a quarter at 3 of 36 sites of Pd and 12 of 55 of Pt."], "caution": "Some of these results are doubtful; see the notes after them.", "values": {"sites": {"Ba": {"Vzz_1e21_V_per_m2": -13.2, "asymmetry": 0.94, "Vzz_axis": "along c (towards a neighbouring Si)", "isotope": "137Ba", "quadrupole_coupling_size_MHz": 75.1, "highest_NQR_line_MHz": 42.7}, "Pd": {"Vzz_1e21_V_per_m2": 8.69, "asymmetry": 0.53, "isotope": "105Pd", "quadrupole_coupling_size_MHz": 139, "highest_NQR_line_MHz": 39.6}, "Si": {"Vzz_1e21_V_per_m2": 2.85, "asymmetry": 0.37}}}, "structure": {"cell": {"a": 6.993, "b": 5.623, "c": 11.488}, "sites": [["Ba", "4c", 0, 0.2072, 0.25], ["Pd", "8e", 0.2028, 0, 0], ["Si", "8f", 0, 0.3163, 0.5676]], "relaxed_in": "r²SCAN", "starting_structure": "a calculated one, made by putting other elements into a structure from the Materials Project or the Crystallography Open Database and relaxing it with the learned potential PET-OMat"}, "ground_state": {"method": "r²SCAN", "program": "our DFT code", "energy_above_hull_meV_per_atom": 22, "magnetic_order": "none"}, "notes_on_the_results": {"notes": ["At Pd and Si, a coarser mesh of k-points may change the gradient by up to a quarter, or by 0.04 × 10²¹ V/m² where it is small.", "Where the asymmetry is near 1, Vzz's sign and axis say little.", "The remaining notes are on the crystal's structure and ground state.", "The crystal lies 22 meV per atom above another structure of this formula, one built by analogy with a form of BaPt₂Si₂, in space group C2/c."]}, "run_times": {"this_property": ["Our DFT code, r²SCAN single point with electric field gradients, 2 runs (10 atoms): 11 s (864 k-points) and 18 s (1,800 k-points) on 16 vCPUs (AMD EPYC)."]}}